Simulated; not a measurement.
{"formula": "PbBi2Te4", "space_group": "R-3m", "property": "band gap", "method": {"name": "HSE06, without phonons or spin–orbit coupling, but for the values that name the coupling", "program": "dft", "known_error": "In our tests on 56 compounds of Tl, Pb or Bi, HSE06 without spin–orbit coupling missed the measured gap by 0.5 eV on average, and was usually too wide."}, "notes": ["The change that spin–orbit coupling makes to the gap is from HSE06 made self-consistent with it.", "The gap with the coupling is the one to compare with measurement.", "In our tests on 16 gaps under 4 eV, HSE06 with the coupling was 0.2 eV narrower than measured on average, and it can be 1 eV narrower in an ionic crystal.", "Coordinates of k are in the reciprocal axes of the conventional cell.", "The remaining notes are on the crystal's structure and ground state.", "The ground state's two gaps alone don't show whether spin–orbit coupling has inverted the bands."], "caution": "Some of these results are doubtful; see the notes after them.", "structure": {"cell": {"a": 4.445, "c": 42.489}, "sites": [["Pb", "3a", 0, 0, 0], ["Bi", "6c", 0, 0, 0.4267], ["Te", "6c", 0, 0, 0.1329], ["Te", "6c", 0, 0, 0.2876]], "relaxed_in": "r²SCAN+rVV10", "starting_structure": "a calculated one from the Materials Project"}, "values": {"band_gap_eV": 0.94, "gap_type": "direct", "valence_top_at": "zone-boundary point k = (0, 0, 1.5)", "conduction_bottom_at": "zone-boundary point k = (0, 0, 1.5)", "least_direct_gap_eV": 0.94, "band_gap_with_spin_orbit_eV": 0.1, "gap_type_with_spin_orbit": "indirect, but nearly direct", "least_direct_gap_with_spin_orbit_eV": 0.11}, "measured": ["Measured: band gap 0.23 eV (an indirect gap, at 17 K, by angle-resolved photoemission, on a single crystal)."], "ground_state": {"method": "r²SCAN+rVV10", "program": "dft", "energy_above_hull_meV_per_atom": 0, "band_gap_eV": 0.78, "band_gap_with_spin_orbit_eV": 0.09, "magnetic_order": "none"}, "notes_on_the_results": {"notes": ["In so narrow a gap the coupling may have inverted the bands, which this calculation doesn't check.", "The remaining notes are on the crystal's structure and ground state.", "Learned potentials relaxed some other structures of this formula and put them higher, and DFT didn't calculate them, so one may still be lower."]}, "run_times": {"this_property": ["HSE06 single point with band energies, 2 runs (7 atoms, bands at 5 k-points): 19 s (64 k-points) and 27 s (100 k-points) on 16 vCPUs (AMD EPYC).", "HSE06+SOC single point with band energies, 7 runs (7 atoms, 64 k-points): from 93 s to 6.5 min (both of those: bands at 6 k-points) on 32 vCPUs, summing to 26 min.", "Together these used 14 vCPU-hours."]}}